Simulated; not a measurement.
{"formula": "AgZnGaSe3", "space_group": "Cm", "property": "relaxed structure and formation energy", "method": {"name": "r²SCAN+rVV10", "program": "dft", "known_error": "On compounds with a large volume per atom in our tests, it missed measured formation enthalpies by 0.06 eV per atom and volumes by 1.7% on average. Its competing phases and elements may have used any of our builds. Put on one zero, their energies agreed within 0.13 meV per atom in nine of ten, but about one magnetic run in fifty ended in another state."}, "notes": ["A learned potential took the relaxation's first steps, and DFT finished it. No distortion of lower symmetry was looked for, except any that an order of spins or orbitals brings, so the crystal may be unstable against one.", "The hull is built from a list of measured and predicted phases of these elements, in the same method. Most of those were relaxed by a learned potential and then loosely by DFT, which in a few left the potential's cell as it was.", "In our tests the cohesive energies of 22 transition metals missed by 0.4 eV per atom on average, and a compound carries its elements' errors in proportion.", "A label such as Se1 counts that element's sites, in the structure's order.", "The formation energy is relative to fcc Ag, hcp Zn, α-Ga and trigonal Se.", "Our list of phases has no other structure of this formula, so none was compared.", "r²SCAN+rVV10 puts Cu's and Ag's filled d levels too high, so such a compound's gap is typically 0.6 to 1.1 eV too narrow, and can close."], "caution": "Some of these results are doubtful; see the notes after them.", "values": {"formation_energy_eV_per_atom": -0.599, "energy_above_hull_meV_per_atom": 21, "cohesive_energy_eV_per_atom": 3.26, "band_gap_eV": 0.55, "gap_is_direct": false, "least_direct_gap_eV": 0.59, "density_g_per_cm3": 5.58, "volume_Å3_per_atom": 23.81, "magnetic_order": "none", "dimensions_of_bonding": 3, "is_polar": true, "nearest_neighbours_Å": {"Ga–Se": 2.35, "Zn–Se": 2.41, "Ag–Se": 2.62}, "neighbours": {"Ag": "4 Se (2 at 2.62 and 2 at 2.63 Å) [AgSe₄ tetrahedron, angles 99 to 113°]", "Zn": "4 Se (1 at 2.41, 2 at 2.44 and 1 at 2.48 Å) [ZnSe₄ tetrahedron]", "Ga": "4 Se (1 at 2.35, 1 at 2.41 and 2 at 2.47 Å) [GaSe₄ tetrahedron]", "Se1": "2 Ga at 2.47 Å, 1 Zn at 2.48 Å and 1 Ag at 2.62 Å", "Se2": "1 Ga at 2.35 Å, 1 Zn at 2.41 Å and 2 Ag at 2.63 Å", "Se3": "1 Ga at 2.41 Å, 2 Zn at 2.44 Å and 1 Ag at 2.62 Å"}, "shortest_distances_of_other_pairs_Å": {"Ag–Ag": 3.98, "Zn–Zn": 3.98, "Ga–Ga": 3.98}, "lowest_mixture_of_other_formulas": [{"formula": "AgGaSe2", "space_group": "I-42d", "share_of_atoms": 0.667, "formation_energy_eV_per_atom": -0.515, "structure_is_from": "the Materials Project"}, {"formula": "ZnSe", "space_group": "F-43m", "share_of_atoms": 0.333, "formation_energy_eV_per_atom": -0.828, "structure_is_from": "the Materials Project"}], "energy_above_that_mixture_meV_per_atom": 21}, "structure": {"cell": {"a": 13.524, "b": 3.984, "c": 5.9, "beta": 116.03}, "sites": [["Ag", "2a", 0, 0, 0], ["Zn", "2a", 0.3318, 0, 0.345], ["Ga", "2a", 0.6635, 0, 0.6589], ["Se", "2a", 0.1752, 0, 0.9169], ["Se", "2a", 0.4972, 0, 0.2873], ["Se", "2a", 0.8212, 0, 0.5713]], "relaxed_in": "r²SCAN+rVV10", "before_relaxation": {"source": "a calculated one, made by putting other elements into a structure from the Materials Project or the Crystallography Open Database and relaxing it with the learned potential PET-OMat", "space_group": "Cm", "cell": {"a": 13.73, "b": 4.076, "c": 5.984, "beta": 115.82}, "sites": [["Ag", "2a", 0, 0, 0], ["Zn", "2a", 0.3324, 0, 0.3395], ["Ga", "2a", 0.6646, 0, 0.6546], ["Se", "2a", 0.1747, 0, 0.9117], ["Se", "2a", 0.4984, 0, 0.2807], ["Se", "2a", 0.8233, 0, 0.568]]}}, "notes_on_the_results": {"notes": ["With a gap as narrow as this crystal's, r²SCAN+rVV10 can put the wrong valley lowest, as it does in Ge.", "Through its 4 Se, Ag shares corners with 2 Ag (Ag–Se–Ag 99°), 5 Zn and 5 Ga. Through its 4 Se, Zn shares corners with 5 Ag, 2 Zn (Zn–Se–Zn 110°) and 5 Ga. Through its 4 Se, Ga shares corners with 5 Ag, 5 Zn and 2 Ga (Ga–Se–Ga 108°).", "No moments survive from a start with parallel spins.", "The band gap is indirect, from the zone-boundary point k = (1, 0, 0) to Γ. The least direct gap lies at Γ. Here k is in the reciprocal axes of the conventional cell."]}, "run_times": {"relaxation_and_ground_state": ["The learned potential PET-MAD, first guess at the structure, which DFT may not use (6 atoms): 10 s on 4 vCPUs (Intel Xeon).", "r²SCAN+rVV10 single point, 3 runs (6 atoms): from 9 s (64 k-points, spin-polarised) to 17 s (315 k-points) on 4 vCPUs, summing to 39 s.", "r²SCAN+rVV10 relaxation (6 atoms, 135 k-points, 5 steps): 20 s on 4 vCPUs (Intel Xeon 6975P-C).", "r²SCAN+rVV10 single point with band energies, 2 runs (6 atoms, 160 k-points): 14 s (bands at 10 k-points) and 20 s (bands at 283 k-points) on 4 vCPUs.", "Together these used 6.9 vCPU-minutes."]}}